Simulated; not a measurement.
{"formula": "KFePdF6", "space_group": "P312", "property": "orbital make-up of the electronic states", "method": {"name": "r²SCAN+U (U = 2.5 eV on Fe), with Löwdin's projections of the states", "program": "our DFT code", "known_error": "In our tests on eleven compounds of Cr to Ni, VASP's U, which acts on other orbitals than our DFT code's, gave the d states 1 to 9 points more of the valence edge, in one made the lowest empty state another band's, and moved the d states' centre up by up to 0.4 eV and the anion's p down by up to 0.6 in the five where those were compared, while another choice of orbitals often changes a share by 10 to 60% of itself."}, "notes": ["Our DFT code projects the states on free atoms' orbitals, made orthogonal by Löwdin's method, and our own script averages over energy, so counts and shares are approximate.", "A shell's centre is the mean energy of the middle 80% of its filled states, over all its element's atoms, and its marks are the means around their 10% and 90% points. Its count includes its share of the bonds, so a formally empty shell has one too.", "What a shell has below the lowest energy that is counted, as in the 2s bands of N, O and F, is left out, so its count can be short.", "Energies are from the valence-band top, and states are counted down to −12 eV, or −17 for K 3p. A shell may have gaps between its marks, so its centre is a mean and needn't be a level. Weight in a distant band can pull a mark far out, and the centre too.", "The U lowers the filled states of the shell that it acts on and raises the empty ones, so these figures depend on its size.", "The shares of the highest filled and the lowest empty state are means over any states that are degenerate with them. Those within 0.3 eV can differ, since a flatter band nearby can outweigh that state.", "The rest of the states lies in shells that aren't named, such as most elements' outer s, or in no orbital, as between the atoms. Most metals' empty p shells aren't projected on, so their neighbours' counts and shares take in part of that weight.", "The remaining notes are on the crystal's structure and ground state.", "r²SCAN+U can choose the wrong magnetic order, or give one to a crystal that really has none."], "caution": "The crystal's structure or ground state is in some doubt; see the notes after the results.", "values": {"filled_shells": {"K 3p": {"electrons_per_atom": 6.0, "centre_eV": -10.78, "lower_mark_eV": -10.8, "upper_mark_eV": -10.7}, "Fe 3d": {"electrons_per_atom": 5.5, "centre_eV": -6.26, "lower_mark_eV": -7.3, "upper_mark_eV": -2.3}, "Pd 4d": {"electrons_per_atom": 8.3, "centre_eV": -1.44, "lower_mark_eV": -4.8, "upper_mark_eV": -0.2}, "F 2p": {"electrons_per_atom": 5.7, "centre_eV": -3.47, "lower_mark_eV": -5.1, "upper_mark_eV": -1.8}}, "shares_within_0.3_eV_of_the_valence_band_top_percent": {"Pd 4d": 55, "F 2p": 41, "Fe 3d": 1, "the rest": 3}, "shares_within_0.3_eV_of_the_conduction_band_bottom_percent": {"Pd 4d": 63, "F 2p": 18, "Fe 3d": 16, "the rest": 3}, "shares_of_the_highest_filled_state_percent": {"Pd 4d": 53, "F 2p": 43, "Fe 3d": 1, "the rest": 3}, "shares_of_the_lowest_empty_state_percent": {"Pd 4d": 78, "F 2p": 19, "the rest": 3}, "other_spins_edge_below_the_valence_band_top_eV": 0.31, "other_spins_edge_above_the_conduction_band_bottom_eV": 0.27, "top_and_bottom_have_opposite_spins": true}, "structure": {"cell": {"a": 5.547, "c": 5.535}, "sites": [["K", "1a", 0, 0, 0], ["Fe", "1d", "1/3", "2/3", 0.5], ["Pd", "1f", "2/3", "1/3", 0.5], ["F", "6l", 0.0311, 0.3856, 0.3046]], "relaxed_in": "r²SCAN+U (U = 2.5 eV on Fe)", "starting_structure": "a calculated one from the Alexandria database"}, "ground_state": {"method": "r²SCAN+U", "program": "our DFT code", "energy_above_hull_meV_per_atom": 35, "magnetic_order": "ferrimagnetic", "kind_of_order_is_decided_in_this_method": false}, "notes_on_the_results": {"notes": ["The highest energy at which K 3p holds most of the states is −10.74 eV, and the next band begins 3.40 eV above that.", "The remaining notes are on the crystal's structure and ground state.", "The magnetic order is undecided, since the lowest states are too close to rank with confidence.", "The crystal has moments on Pd, which has no U, and in our tests on such compounds the gap in r²SCAN+U was typically a third of HSE06's."]}, "run_times": {"this_property": ["Our DFT code, r²SCAN+U single point with density of states (9 atoms, 5×5×5 k-mesh, 1,440-point k-mesh for the density of states, spin-polarised): 39 s on 16 vCPUs (Intel Xeon)."]}}